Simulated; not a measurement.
{"material": "amorphous HfTiO₄", "nominal_atomic_percent": {"Hf": 16.67, "O": 66.67, "Ti": 16.67}, "how_its_cells_were_made": "The learned potential PET-MAD-S 1.6 cooled 6 melts of about 102 atoms (starting temperature 3600 to 4200 K) at 78 to 270 K/ps, with its pressure corrected to DFT's, to 45% of their starting temperature, and then to 300 K in a few ps. VASP, in r²SCAN+rVV10 without spin, then relaxed each glass's atoms and volume at 0 K. Springs kept the hot anions from pairing. So fast a quench leaves more disorder than a real glass has, and the composition may really crystallise or unmix.", "cell": "Number 4 of 6. One cell's values scatter about the glass's.", "atoms_in_the_cell": {"Hf": 17, "O": 68, "Ti": 17}, "structure": {"method": "A learned potential's quench, last relaxed in r²SCAN+rVV10 by our DFT code.", "cubic_cell_side_angstrom": 10.602, "positions_angstrom": {"Hf": [[5.63, 2.33, 1.5], [8.67, 10.6, 7.45], [10.02, 6.74, 7.59], [3.06, 1.24, 8.0], [9.54, 4.19, 5.29], [8.01, 1.07, 3.81], [1.01, 9.35, 8.58], [5.56, 10.24, 10.16], [7.85, 4.67, 2.02], [4.35, 5.22, 6.89], [5.19, 9.95, 6.87], [0.13, 10.05, 2.14], [1.37, 1.75, 0.21], [8.61, 2.1, 0.02], [0.3, 0.54, 5.22], [7.29, 6.33, 5.61], [0.31, 7.65, 4.49]], "O": [[4.03, 6.16, 0.85], [4.64, 3.63, 0.16], [5.91, 4.19, 2.5], [6.12, 10.41, 4.99], [1.33, 4.94, 9.45], [1.7, 5.94, 0.94], [8.07, 7.14, 7.37], [2.04, 8.59, 1.92], [2.07, 1.52, 4.62], [3.94, 5.14, 8.96], [4.34, 0.75, 0.84], [3.3, 4.17, 5.43], [9.57, 6.44, 5.49], [5.06, 8.72, 8.58], [5.53, 5.35, 5.05], [9.56, 8.44, 3.22], [7.09, 6.6, 1.71], [5.8, 6.59, 7.13], [4.56, 8.48, 5.6], [9.35, 7.57, 0.68], [4.89, 0.69, 8.57], [1.88, 0.52, 1.76], [2.78, 9.66, 7.36], [7.5, 1.66, 7.37], [9.87, 4.78, 1.32], [2.06, 2.77, 7.09], [2.05, 0.3, 9.46], [8.26, 5.11, 3.88], [7.31, 3.86, 10.52], [5.71, 3.81, 7.81], [6.13, 6.35, 9.85], [0.93, 9.59, 4.16], [0.77, 6.4, 3.01], [4.05, 10.17, 3.44], [8.0, 2.57, 2.02], [8.14, 2.66, 4.89], [4.06, 2.51, 3.1], [2.97, 6.61, 7.07], [7.07, 9.45, 7.43], [0.21, 0.15, 7.27], [7.12, 7.83, 4.25], [2.39, 7.42, 4.47], [9.53, 8.86, 8.45], [4.4, 8.85, 0.54], [6.42, 9.11, 2.23], [0.77, 8.07, 6.55], [2.52, 2.78, 9.4], [7.1, 8.77, 10.15], [0.24, 9.63, 10.59], [1.89, 3.45, 1.19], [4.53, 7.53, 2.86], [10.2, 1.4, 1.0], [0.8, 7.39, 9.17], [0.58, 4.04, 3.97], [7.94, 4.55, 6.54], [8.68, 9.92, 1.48], [6.14, 1.17, 3.05], [9.98, 0.9, 3.39], [6.73, 1.21, 0.16], [10.57, 2.51, 5.81], [0.15, 4.81, 7.0], [4.07, 0.92, 6.16], [9.44, 5.72, 9.26], [5.54, 2.74, 5.16], [8.87, 0.03, 5.44], [3.12, 5.08, 3.03], [10.36, 2.66, 9.4], [8.73, 0.42, 9.48]], "Ti": [[5.77, 4.51, 9.58], [5.35, 7.29, 1.06], [6.57, 7.68, 8.52], [3.34, 9.96, 1.79], [6.86, 3.01, 6.43], [8.05, 8.18, 2.22], [0.88, 4.67, 2.22], [0.86, 3.64, 8.33], [9.03, 9.3, 10.29], [4.55, 4.24, 3.83], [10.55, 6.33, 10.49], [2.94, 4.69, 10.46], [2.77, 8.07, 6.15], [5.58, 8.84, 3.92], [2.7, 6.87, 2.51], [4.65, 1.23, 4.36], [1.76, 3.12, 5.23]]}}, "density": {"method": "The volume that VASP's r²SCAN+rVV10 gave after the learned potential's quench.", "known_error": "It was 4% from the measured density (root mean square) in 45 oxide glasses and dense films.", "g_per_cm3": 6.88}, "thermal_conductivity": {"method": "Calculated by the harmonic theory of Allen and Feldman, in r²SCAN+rVV10 without spin, by our plane-wave PAW DFT code. That relaxed the cell's atoms again at its volume, to 0.003 eV/Å, and found its force constants by perturbation theory, at 500 eV and Γ. They were interpolated to 4×4×4 wavevectors, with the long-ranged forces of the Born charges. A mode's diffusivity sums its couplings to the others by the heat flux, and we gave that sum's delta function a Gaussian's standard deviation of 1.2 meV, which is four spacings of the lower half of the modes. The modes have Bose–Einstein statistics, and the structure is frozen at every temperature. Anharmonicity, the long free paths of sound waves, any electrons' heat and a film's interfaces are left out.", "known_error": "It usually reads low, and it failed its check on films. For about 55 bulk oxide glasses at room temperature, it gave a median 0.8 of the measured value, and 0.65 to 1.1 for eight in ten. About a quarter of those were measured as diffusivities, which we multiplied by our own heat capacities. For 19 oxide and nitride films the median was 0.8 too, but that range was 0.5 to 1.6, and it predicted the changes between one laboratory's films no better than assuming none. In–Zn and In–Ga–Zn oxides read 0.45 to 0.75, and no oxide of Hf or Zr could be checked. Other temperatures are nearly unchecked, and the cold values can be much lower still, as Si₃N₄'s was at 100 K.", "at_300_k_w_per_m_k": 0.916, "along_x_y_and_z_at_300_k_w_per_m_k": [0.93, 0.902, 0.917], "by_temperature_w_per_m_k": {"100 K": 0.394, "150 K": 0.583, "200 K": 0.73, "250 K": 0.838, "300 K": 0.916, "400 K": 1.02, "500 K": 1.07, "600 K": 1.11}}, "dielectric_response": {"method": "Perturbation theory in r²SCAN+rVV10 by our DFT code, on a shifted 2×2×2 mesh, with the ions' part from the harmonic modes at Γ. One soft mode can dominate that part in a cell.", "known_error": "These weren't themselves checked against measurements. In 356 oxide cells both constants were a median 2% above those of a method in VASP, whose static constant erred by about 25% against measured oxides. That one was 1.6 to 1.8 times too high for five of nine films with much La or Zr, and only 0.4 to 0.6 of the four highest measured constants, those of Nb₂O₅, SrTa₂O₆, LaLuO₃ and a bismuth borate.", "electronic_dielectric_constant": 5.02, "static_dielectric_constant": 26.2, "mean_born_charges_e": {"Hf": 5.22, "O": -2.58, "Ti": 5.1}}, "notes_on_the_results": {"remarks": ["1 of the 6 melts showed Bragg peaks at first, and ended amorphous only when cooled again, faster."]}, "run_times": ["r²SCAN+rVV10 relaxation, perturbation theory with a field and Allen–Feldman sums in our DFT code (102 atoms): 755 s on 16 vCPUs (AMD EPYC)."]}